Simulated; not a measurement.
{"reaction": "GaCl2(NHiPr) → GaCl2 + NHiPr", "what": "Loss of NHiPr from dichloro(isopropylamido)gallium as a radical, in the gas", "ligands": {"NHiPr": "isopropylamido"}, "about": "Each species is calculated as one uncharged molecule in vacuum, in its lowest form found, whatever its form in a real solid, liquid or vapour. Molecules are chosen to fill series, and some have never been made.", "series": ["Loss of NHiPr from MCl2(NHiPr) as a radical, in the gas", "Loss of X from GaCl2X as a radical, in the gas"], "method": {"program": "The DFT code, in Gaussian basis sets, with all electrons and scalar relativity (X2C).", "structures": "Shapes, conformers and spins were searched with the learned potential OrbMol-v2. The lowest few of each spin were then relaxed in PBE0-D3(BJ), which also gave the harmonic vibrations. That used x2c-TZVPPall on C and H, and the energies' basis on other atoms.", "energies": "Single points on those structures, each with a search for lower electronic states, in x2c-TZVPPall (quadruple zeta from K on) with added diffuse functions, and with no counterpoise correction. Open shells are unrestricted, and so is a singlet where that lowers it. Each species has the spin that is lowest in ωB97M-V, which is the main method. ωB97M(2) is a double hybrid.", "CCSD(T)": "On restricted Hartree–Fock orbitals, in x2c-TZVPPall, plus MP2's change on going to x2c-QZVPPall with added diffuse functions. Hf to Hg instead have cc-pwCVTZ-PP and cc-pwCVQZ-PP, with core potentials. The valence is correlated, with any shells just under it, and the rest is frozen. It isn't extrapolated to a complete basis.", "thermal_terms": "An ideal gas at 1 bar, of rigid rotors with PBE0-D3(BJ)'s unscaled harmonic vibrations. The entropy of modes under about 100 cm⁻¹ is damped by Grimme's formula. Only one conformer counts, so entropies and free energies of floppy molecules are rough. All the methods share these terms, and the spin–orbit shift.", "charges_and_bond_orders": "Intrinsic charges and spin populations come from the DFT code's own form of intrinsic atomic orbitals, and bond orders are Wiberg–Mayer indices in similar orbitals.", "spin_orbit_coupling": "Only degenerate radicals' first-order lowering is counted, from their PBE0 orbitals, or for a free atom from the DFT code's built-in PBE atom."}, "check_against_measurements": "This reaction counts as unchecked, as the check had too few cases like it. On 36 measured main-group bond enthalpies (nearly all to H, halogens or alkyls, and none of them to Ga or In), ωB97M-V is off by a mean of 10 kJ/mol (3.1%), and passes the marks that were set beforehand.", "check_of_the_search": "Of 139 random reactions that were searched again, with 2.5 times the effort and other random starts, 0 of 263 species and 2 of 32 saddles came out over 4 kJ/mol lower. The largest fall in a barrier was 41 kJ/mol (13%). The reaction enthalpies moved by a mean of 0.1 kJ/mol (0.04%). That leaves out 1 whose repeat hadn't ended.", "products_less_reactants": {"enthalpy_at_298_K_kJ_per_mol": {"ωB97M-V": 336.4, "PBE0-D3(BJ)": 324.5, "r²SCAN-D4": 314.7, "ωB97M(2)": 348.8, "CCSD(T)": 351.3}, "agreement": "The 5 values agree on its sign. They span 37 kJ/mol, or 11% of ωB97M-V's.", "its_parts_kJ_per_mol": {"ωB97M-V electronic energy": 348.8, "spin–orbit shift": 0.0, "PBE0-D3(BJ) zero-point energy": -13.2, "heating to 298 K": 0.8}, "PBE0-D3(BJ)_entropy_at_298_K_J_per_mol_K": 190, "ωB97M-V_Gibbs_energy_at_1_bar_kJ_per_mol": {"298 K": 280, "500 K": 239, "700 K": 198}, "D3(BJ)_dispersion's_part_of_PBE0's_value_kJ_per_mol": 10.3}, "the_broken_bond_in_PBE0-D3(BJ)": {"ligand": "NHiPr", "distances_Å": {"Ga–N": 1.78}, "bond_order": 1.03, "relaxed_force_constant_N_per_m": 420, "ligand's_intrinsic_charge_e": -0.25, "ligand's_Bader_charge_e": -0.47, "electronic_energy_to_part_the_unrelaxed_fragments_kJ_per_mol": 344, "their_relaxation_afterwards_kJ_per_mol": {"the rest": -2, "the ligand": -7}}, "ceilings_on_the_rate": {"method": "A rough ceiling, as no path was searched: the equilibrium constant, times the rate at which the two products would rejoin if every collision of hard spheres 5 Å across did so, and at most kT/h. A barrier to rejoining, a change of spin or the need to line up makes the real rate lower, perhaps by powers of ten. It's the forward rate alone, in the high-pressure limit, so a small molecule at a reactor's pressure can be far slower, and a surface far faster. The rates aren't checked against measurements, and an error of 10 kJ/mol changes one 8-fold at 300 °C. The methods share their entropies, whose error can be tenfold too, and isn't in the spread.", "200 °C": {"log10_of_the_rate_per_s": {"ωB97M-V": -17.2, "PBE0-D3(BJ)": -15.9, "r²SCAN-D4": -14.8, "ωB97M(2)": -18.6, "CCSD(T)": -18.9}, "spread_across_methods_in_powers_of_ten": 4.0, "in_ωB97M-V": {"set_by": "the products' parting", "ΔH_kJ_per_mol": 335, "log10_of_the_prefactor_of_exp(−ΔH/RT)_per_s": 19.8}}, "300 °C": {"log10_of_the_rate_per_s": {"ωB97M-V": -10.7, "PBE0-D3(BJ)": -9.6, "r²SCAN-D4": -8.7, "ωB97M(2)": -11.8, "CCSD(T)": -12.1}, "spread_across_methods_in_powers_of_ten": 3.3, "in_ωB97M-V": {"set_by": "the products' parting", "ΔH_kJ_per_mol": 334, "log10_of_the_prefactor_of_exp(−ΔH/RT)_per_s": 19.7}}, "400 °C": {"log10_of_the_rate_per_s": {"ωB97M-V": -6.1, "PBE0-D3(BJ)": -5.2, "r²SCAN-D4": -4.4, "ωB97M(2)": -7.1, "CCSD(T)": -7.3}, "spread_across_methods_in_powers_of_ten": 2.8, "in_ωB97M-V": {"set_by": "the products' parting", "ΔH_kJ_per_mol": 333, "log10_of_the_prefactor_of_exp(−ΔH/RT)_per_s": 19.7}}}, "species": [{"species": "GaCl2(NHiPr)", "name": "dichloro(isopropylamido)gallium", "formula": "C3H8Cl2GaN", "spin": "singlet", "starts_relaxed": {"by the learned potential": 32, "by DFT, until clearly higher": 3}, "in_PBE0-D3(BJ)": {"bonds_to_the_centre": [{"ligand": "Cl", "count": 2, "distances_Å": {"Ga–Cl": 2.119}, "bond_order": 0.96, "relaxed_force_constant_N_per_m": 251, "ligand's_intrinsic_charge_e": -0.32}, {"ligand": "NHiPr", "count": 1, "distances_Å": {"Ga–N": 1.78}, "bond_order": 1.03, "relaxed_force_constant_N_per_m": 420, "ligand's_intrinsic_charge_e": -0.25}], "angles_degrees": {"Cl–Ga–Cl": [119], "Cl–Ga–N": [120, 121]}, "centre's_charge_e": {"intrinsic": 0.88, "Bader": 1.63}, "dipole_moment_D": 2.9, "highest_filled_level_eV": -7.35, "orbital_gap_eV": 6.17, "zero_point_energy_kJ_per_mol": 297.1, "entropy_at_298_K_J_per_mol_K": 425, "strongest_harmonic_infrared_bands_[cm⁻¹,km/mol]": [[451, 129], [1154, 54], [1196, 93], [1433, 49], [3135, 47]], "atoms_Å": "Ga 0.000 0.000 0.000; Cl -0.047 -1.857 1.020; Cl -1.629 0.520 -1.248; C 3.843 0.943 0.226; C 2.559 0.873 1.039; C 2.581 1.859 2.198; N 1.399 1.085 0.188; H 3.831 0.210 -0.581; H 3.959 1.936 -0.218; H 4.715 0.756 0.855; H 2.468 -0.137 1.451; H 3.439 1.679 2.850; H 2.651 2.885 1.826; H 1.671 1.776 2.794; H 1.386 1.976 -0.284"}}, {"species": "GaCl2", "name": "gallium dichloride", "formula": "Cl2Ga", "spin": "doublet", "⟨S²⟩_in_ωB97M-V": 0.754, "starts_relaxed": {"by the learned potential": 8, "by DFT, until clearly higher": 3}, "in_PBE0-D3(BJ)": {"bonds_to_the_centre": [{"ligand": "Cl", "count": 2, "distances_Å": {"Ga–Cl": 2.154}, "bond_order": 1.04, "relaxed_force_constant_N_per_m": 208, "ligand's_intrinsic_charge_e": -0.29}], "angles_degrees": {"Cl–Ga–Cl": [119]}, "centre's_charge_e": {"intrinsic": 0.58, "Bader": 1.1}, "centre's_intrinsic_spin_population": 0.69, "dipole_moment_D": 1.74, "highest_filled_level_eV": -7.15, "orbital_gap_eV": 2.98, "zero_point_energy_kJ_per_mol": 5.3, "entropy_at_298_K_J_per_mol_K": 302, "strongest_harmonic_infrared_bands_[cm⁻¹,km/mol]": [[113, 4], [363, 22], [412, 102]], "atoms_Å": "Ga 0.000 0.000 0.000; Cl -2.016 -0.518 0.554; Cl 1.107 -1.304 -1.309"}}, {"species": "NHiPr", "name": "isopropylaminyl radical", "formula": "C3H8N", "smiles": "CC(C)[NH]", "spin": "doublet", "⟨S²⟩_in_ωB97M-V": 0.754}], "run_times": ["search over shapes, conformers and spins, with the learned potential OrbMol-v2, 3 runs (3 to 15 atoms): 12 to 135 s each on 4 vCPUs (AMD EPYC, Intel Xeon).", "PBE0-D3(BJ) relaxations and vibrations, in the DFT code (15 atoms): 255 s on 8 vCPUs (AMD EPYC).", "single points in four functionals, with PBE0's charges and bond orders, in the DFT code (15 atoms): 108 s on 8 vCPUs (Intel Xeon).", "PBE0-D3(BJ) relaxations and vibrations, in the DFT code, 2 runs (3 to 12 atoms): 43 to 71 s each on 4 vCPUs (AMD EPYC).", "single points in four functionals, with PBE0's charges and bond orders, in the DFT code, 2 runs (3 to 12 atoms): 21 to 61 s each on 4 vCPUs (AMD EPYC).", "CCSD(T) in a triple-zeta basis, and MP2 in a quadruple-zeta one, in the DFT code (15 atoms): 287 s on 16 vCPUs (AMD EPYC).", "CCSD(T) in a triple-zeta basis, and MP2 in a quadruple-zeta one, in the DFT code (3 atoms): 15 s on 4 vCPUs (AMD EPYC).", "CCSD(T) in a triple-zeta basis, and MP2 in a quadruple-zeta one, in the DFT code (12 atoms): 126 s on 8 vCPUs (AMD EPYC).", "PBE0-D3(BJ) single points of the two unrelaxed fragments, in the DFT code (3 atoms): 14 s on 4 vCPUs (AMD EPYC)."]}